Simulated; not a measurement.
{"formula": "EuI2", "space_group": "Pnma", "property": "band gap and magnetic moments under pressure", "method": {"name": "r²SCAN+rVV10, from cells of slightly less and more volume with the shape and atoms relaxed, at 0 K", "program": "dft", "known_error": "In our tests of r²SCAN on nine mostly stiff crystals without moments, the gap's dE/d ln V was on average 1.0 eV from the measured one and its dE/dP 7 meV per GPa, though a soft crystal's error per GPa can be many times that, and those tests say nothing of a magnet's slopes."}, "notes": ["The slopes leave out spin–orbit coupling, which can change them.", "The remaining notes are on the crystal's structure and ground state.", "r²SCAN can make the volume of a compound of divalent Eu 5% too small.", "r²SCAN puts europium's filled 4f states too high, so the real gap may be much wider than r²SCAN's.", "With spin–orbit coupling a gap in r²SCAN+rVV10 is usually too narrow, so it needn't be nearer the real one than the gap without.", "r²SCAN+rVV10 can choose the wrong magnetic order, or give one to a crystal that really has none."], "values": {"gap_slope_with_pressure_meV_per_GPa": -137, "gap_slope_with_log_volume_eV": 2.73, "least_direct_gap_slope_with_log_volume_eV": 2.73, "log_moment_slope_with_log_volume": 0.0, "hydrostatic_bulk_modulus_GPa": 20.0}, "structure": {"cell": {"a": 12.216, "b": 4.788, "c": 8.337}, "sites": [["Eu", "4c", 0.1729, 0.25, 0.129], ["I", "4c", 0.3815, 0.25, 0.8815], ["I", "4c", 0.3938, 0.25, 0.3712]], "relaxed_in": "r²SCAN+rVV10", "starting_structure": "a measured one from the Crystallography Open Database"}, "ground_state": {"method": "r²SCAN+rVV10", "program": "dft", "energy_above_hull_meV_per_atom": 0, "band_gap_eV": 1.23, "band_gap_with_spin_orbit_eV": 0.99, "magnetic_order": "ferromagnetic"}, "notes_on_the_results": {"notes": ["With 2% less and more volume (steps of 0.02 in ln V), and the shape and atoms relaxed, in the same magnetic order, the pressure changes by +0.42 and −0.38 GPa, which is a bulk modulus of 20.0 GPa. Each 1% of volume changes a by 0.28%, b by 0.51% and c by 0.21%.", "The r²SCAN+rVV10 gap changes by −55 meV when squeezed and by +54 meV when stretched, so dE/d ln V is 2.73 eV and dE/dP is −136.5 meV per GPa.", "The gap stays direct, so the least direct gap has nearly the same slope.", "The integral of the spin density's size, which is 2.39 μB per atom, changes by +0.01% when squeezed and by −0.01% when stretched, so d ln m/d ln V is 0.00. The net moment doesn't change."]}, "run_times": {"this_property": ["r²SCAN+rVV10 relaxation in a fixed cell, 6 runs (12 atoms, 96 k-points, spin-polarised): from 14 s (1 step) to 38 s (4 steps) on 16 vCPUs (AMD EPYC), summing to 2.7 min.", "r²SCAN+rVV10 single point with band energies, 3 runs (12 atoms, 96 k-points, spin-polarised): from 16 s to 29 s (both of those: bands at 28 k-points) on 16 vCPUs (AMD EPYC), summing to 66 s.", "Together these used 61 vCPU-minutes."]}}